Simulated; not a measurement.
{"formula": "CsFe2S3", "space_group": "Cmcm", "property": "altermagnetism and spin splitting", "method": {"name": "r²SCAN+rVV10", "program": "dft", "known_error": "Its classing of a given order agreed with a second analysis for all 137 antiferromagnets in our tests, so it is as sure as the calculated order and structure."}, "notes": ["The remaining notes are on the crystal's structure and ground state.", "Without a U, the gap in r²SCAN+rVV10 of a compound with moments on an open d shell can be several times too narrow.", "r²SCAN+rVV10 can choose the wrong magnetic order, or give one to a crystal that really has none."], "structure": {"cell": {"a": 9.443, "b": 11.457, "c": 5.501}, "sites": [["Cs", "4c", 0, 0.1656, 0.25], ["Fe", "8e", 0.3594, 0, 0], ["S", "4c", 0, 0.614, 0.25], ["S", "8g", 0.2325, 0.8918, 0.25]], "relaxed_in": "r²SCAN+rVV10", "starting_structure": "a measured one from the Crystallography Open Database"}, "values": {"is_altermagnet": false, "largest_spin_moment_within_a_sphere_μB": 3.08, "best_other_order_less_best_altermagnet_meV_per_magnetic_atom": -1.2}, "ground_state": {"method": "r²SCAN+rVV10", "program": "dft", "energy_above_hull_meV_per_atom": 0, "magnetic_order": "antiferromagnetic"}, "notes_on_the_results": {"notes": ["In the calculated order, spins are parallel out to 2.65 Å, and opposed in all of the Fe–Fe pairs at 2.75 Å and in all at 3.82 Å. The real crystal's pattern can be another.", "It isn't an altermagnet, since a translation takes one spin's atoms to the other's, which makes the two spins' bands the same at every k-point. Of the orders that were searched, the best altermagnet lies 1.2 meV per Fe higher. That compares the best order of each sort on the structure and k-points of the search's rougher runs, and so leaves out what each gains by relaxing. The two oppose about the same shares of the near pairs of spins, so a list of orders by those shares may show them as one."]}}